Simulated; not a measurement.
{"formula": "Sc6Sb2As3Te", "space_group": "C2/m", "property": "electric field gradients and quadrupole couplings", "method": {"name": "r²SCAN", "program": "dft", "known_error": "In our tests on 74 crystals, 83 quadrupole couplings of various elements lay typically 10% from the measured ones, and within 25% four times in five, though small ones can be far off."}, "notes": ["The gradients are for atoms at rest. Vzz is the tensor's principal value of largest size. A coupling is the size of eQVzz/h, for the isotope's tabulated quadrupole moment Q (Stone, IAEA, INDC(NDS)-0833, 2021). A site's number counts its element's sites in the structure's order.", "Spin–orbit coupling is left out, which can move the gradients at and beside Sb and Te. In our tests it moved some heavy elements' by next to nothing, and Bi's in Bi₂Se₃ by over half."], "caution": "Some of these results are doubtful; see the notes after them.", "structure": {"cell": {"a": 17.551, "b": 3.993, "c": 8.067, "beta": 103.99}, "sites": [["Sc", "4i", 0.1625, 0, 0.0948], ["Sc", "4i", 0.174, 0, 0.5737], ["Sc", "4i", 0.4955, 0, 0.7689], ["Sb", "4i", 0.3337, 0, 0.1674], ["As", "2a", 0, 0, 0], ["As", "4i", 0.3346, 0, 0.6663], ["Te", "2c", 0, 0, 0.5]], "relaxed_in": "r²SCAN", "starting_structure": "a calculated one from the Alexandria database"}, "values": {"sites": {"Sc1": {"Vzz_1e21_V_per_m2": 0.09, "asymmetry": 0.29, "isotope": "45Sc", "quadrupole_coupling_size_MHz": 0.497, "highest_NQR_line_MHz": 0.106}, "Sc2": {"Vzz_1e21_V_per_m2": 1.1, "asymmetry": 0.03, "isotope": "45Sc", "quadrupole_coupling_size_MHz": 5.85, "highest_NQR_line_MHz": 1.25}, "Sc3": {"Vzz_1e21_V_per_m2": -1.12, "asymmetry": 0.15, "isotope": "45Sc", "quadrupole_coupling_size_MHz": 5.94, "highest_NQR_line_MHz": 1.27}, "Sb": {"Vzz_1e21_V_per_m2": -1.08, "asymmetry": 0.29, "isotope": "121Sb", "quadrupole_coupling_size_MHz": 14.2, "highest_NQR_line_MHz": 4.19}, "As1": {"Vzz_1e21_V_per_m2": 1.08, "asymmetry": 0.04, "Vzz_axis": "towards a neighbouring Sc", "isotope": "75As", "quadrupole_coupling_size_MHz": 8.1, "highest_NQR_line_MHz": 4.05}, "As2": {"Vzz_1e21_V_per_m2": -0.56, "asymmetry": 0.61, "Vzz_axis": "along a", "isotope": "75As", "quadrupole_coupling_size_MHz": 4.19, "highest_NQR_line_MHz": 2.22}, "Te": {"Vzz_1e21_V_per_m2": 2.56, "asymmetry": 0.32}}}, "ground_state": {"method": "r²SCAN", "program": "dft", "energy_above_hull_meV_per_atom": 21, "magnetic_order": "none"}, "notes_on_the_results": {"notes": ["At As2, a coarser mesh of k-points changes the gradient by 13%.", "By Löwdin's projections, As1's p orbital along the axis of Vzz holds 1.39 electrons, and the two across it 1.40 each on average; As2's p orbital along the axis of Vzz holds 1.40 electrons, and the two across it 1.40 each on average. These counts move charge from anions to cations, so they compare only between sites with like neighbours, and to about 0.03 electron. In our tests an imbalance of under 0.2 electron followed the gradient poorly.", "At Sc1, Sc2, Sc3, Sb and Te, a coarser mesh of k-points may change the gradient by up to a quarter, or by 0.04 × 10²¹ V/m² where it is small."]}, "run_times": {"this_property": ["r²SCAN single point with electric field gradients, 2 runs (12 atoms): 19 s (405 k-points) and 29 s (756 k-points) on 16 vCPUs (AMD EPYC).", "r²SCAN single point (12 atoms, 405 k-points): 25 s on 16 vCPUs (AMD EPYC).", "Together these used 19 vCPU-minutes."]}}